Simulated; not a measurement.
{"formula": "CsAsCl6", "space_group": "C2/c", "property": "spin–orbit splittings at the band edges", "method": {"name": "r²SCAN with spin–orbit coupling", "program": "dft", "known_error": "In our tests on 11 semiconductors with no atom heavier than tellurium, r²SCAN's split-off energies were typically 5% under the measured ones (in Carrier and Wei, arXiv:cond-mat/0403409), while its gaps are usually too narrow, and its spin splittings have had only one test against measurement (Sakano et al., arXiv:1205.3005)."}, "notes": ["The bands, and so the gap, were made self-consistent with spin–orbit coupling, with no atom moved.", "The crystal has an inversion, which with time reversal keeps every level twofold, so no band's spins are split.", "The remaining notes are on the crystal's structure and ground state.", "The gap of a halide in r²SCAN+rVV10 is typically 25 to 35% too narrow, by our tests."], "structure": {"cell": {"a": 11.855, "b": 6.292, "c": 12.053, "beta": 103.09}, "sites": [["Cs", "4e", 0, 0.1296, 0.25], ["As", "4c", 0.25, 0.25, 0], ["Cl", "8f", 0.0771, 0.3679, 0.8953], ["Cl", "8f", 0.1616, 0.0451, 0.5449], ["Cl", "8f", 0.2157, 0.4189, 0.1556]], "relaxed_in": "r²SCAN+rVV10", "starting_structure": "a calculated one from the Open Quantum Materials Database"}, "values": {"r²SCAN_gap_without_the_coupling_eV": 1.62, "r²SCAN_gap_with_the_coupling_eV": 1.61, "valence_top_at": "Γ", "conduction_bottom_at": "Γ", "valence_spin_splitting_meV": 0, "valence_spin_splitting_coefficient_α_eV_Å": 0, "conduction_spin_splitting_meV": 0, "conduction_spin_splitting_coefficient_α_eV_Å": 0}, "ground_state": {"method": "r²SCAN+rVV10", "program": "dft", "energy_above_hull_meV_per_atom": 0, "magnetic_order": "none"}, "notes_on_the_results": {"notes": ["Without the coupling, neither edge is a threefold level that lies clear of the other bands, so no split-off energy is given."]}, "run_times": {"this_property": ["r²SCAN single point (16 atoms, 24 k-points): 16 s on 4 vCPUs (Intel Xeon).", "r²SCAN single point (16 atoms, 100 k-points): 10 s on 16 vCPUs (Intel Xeon).", "r²SCAN single point with band energies (16 atoms, 24 k-points, bands at 64 k-points): 12 s on 16 vCPUs (Intel Xeon).", "r²SCAN single point with band energies (16 atoms, 24 k-points, bands at 5 k-points): 16 s on 4 vCPUs (Intel Xeon).", "r²SCAN+SOC single point with band energies (16 atoms, 24 k-points, with a search for the band edges over many further k-points): 18 s on 16 vCPUs (Intel Xeon).", "Together these used 13 vCPU-minutes."]}}